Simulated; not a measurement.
{"formula": "Ba3O", "space_group": "Cmme", "property": "surface energy and work function", "of": {"face": "(0 1 0)", "termination": "half a plane of Ba, with Ba at 3.73 Å and O at 5.09 Å beneath it as cut"}, "method": {"name": "r²SCAN+rVV10 on a slab", "program": "dft", "known_error": "In our r²SCAN tests on four faces of Fe and Ni, work functions were 0.25 to 1.0 eV too low, and Fe's mean surface energy matched measurement; other magnets' are untested."}, "notes": ["The slab was started in the crystal's magnetic order, and no other was tried at the face.", "The surface stress is rough: in our test on one face of a metal, it went from 0.8 to 1.9 N/m with the mesh and the thickness.", "The cut leaves half of one plane on each side, and a face that ends in a whole plane can have very different values.", "The cut breaks 18.9 Ba–Ba (4.62 to 4.91 Å) bonds per nm², for the two new faces together.", "The slab is bare and stoichiometric. A learned potential (PET-OMat) chose its cut and starting positions, from which r²SCAN+rVV10 relaxed it. A reconstruction may have been missed, and no other thickness was tried.", "The remaining notes are on the crystal's structure and ground state.", "r²SCAN+rVV10 can give a metal moments that are too large, or that the real one lacks, and can choose the wrong order."], "caution": "The crystal's structure or ground state is in some doubt; see the notes after the results.", "structure": {"cell": {"a": 6.363, "b": 20.355, "c": 6.657}, "sites": [["Ba", "4g", 0, 0.25, 0.2515], ["Ba", "8m", 0, 0.067, 0.7995], ["O", "4a", 0.25, 0, 0]], "relaxed_in": "r²SCAN+rVV10", "starting_structure": "a calculated one, made by putting other elements into a structure from the Materials Project or the Crystallography Open Database and relaxing it with the learned potential PET-OMat", "slab": {"atoms": 32, "thickness_A": 20.4, "surface_cell": {"a": 6.36, "b": 13.31, "gamma": 90.0}}}, "values": {"surface_energy_J_per_m2": 0.4, "work_function_eV": 2.32, "tensile_surface_stress_averaged_over_directions_N_per_m": 0.0, "outer_atoms_move_out_from_slab_middle_A": {"Ba": -0.11}}, "ground_state": {"method": "r²SCAN+rVV10", "program": "dft", "energy_above_hull_meV_per_atom": 37, "magnetic_order": "ferromagnetic", "kind_of_order_is_decided_in_this_method": false}, "notes_on_the_results": {"notes": ["Another cut of this face gives 0.29 J/m², as the mean of its two sides.", "The remaining notes are on the crystal's structure and ground state.", "The magnetic order is undecided, since a rougher run with opposed spins, which are slight within the atomic spheres, ended near or below parallel spins and wasn't followed up."]}, "run_times": {"this_property": ["The learned potential PET-OMat, first guess at the structure, which DFT may not use (8 atoms): 7 s on 4 vCPUs (Intel Xeon).", "The learned potential PET-OMat, screening and relaxations of candidate slabs, 3 runs (at most 96 atoms): from 46 s (1 face) to 1.8 min (13 faces) on 16 vCPUs, summing to 3.6 min.", "r²SCAN+rVV10 relaxation in a fixed cell, 5 runs (spin-polarised, cell with vacuum): from 71 s (16 atoms, 36 k-points, 7 steps) to 4.4 min (16 atoms, 18 k-points, 6 steps) on 16 vCPUs (AMD EPYC), summing to 14 min.", "r²SCAN+rVV10 single point, 8 runs (spin-polarised): from 68 s to 5.7 min (both of those: 16 atoms, 81 k-points, cell with vacuum) on 16 vCPUs (AMD EPYC), summing to 22 min.", "Together these used 10 vCPU-hours.", "These runs were for 4 cuts of its faces together."]}}